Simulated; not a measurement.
{"formula": "Mn4Co5Ga", "space_group": "P4/mmm", "property": "magnetic moments under pressure", "method": {"name": "r²SCAN, from cells of slightly less and more volume with the shape and atoms relaxed, at 0 K", "program": "dft", "known_error": "In our tests of r²SCAN on three strongly magnetic metals, the net moment's fall with pressure was within 12% of the measured one in two of them, but three times too small in YFe₂, and in 29 crystals whose d ln m/d ln V was 1 or more, another meta-GGA found no magnetic order in half, and typically differed by a factor of two in the rest."}, "notes": ["r²SCAN can give V, Cr or Mn moments that are too large, or that the real metal lacks, and may then make it far too soft. In one test, on ten metals in which a third or more of the atoms were of those elements and had at least 1 μB, three bulk moduli were 24 to 43% below the measured ones, and the rest within 18%.", "The remaining notes are on the crystal's structure and ground state.", "r²SCAN puts the magnetic metals Cr, Fe and Co too low in energy beside many of their compounds, so one that has been made can seem unstable, most of all where that element is among its competing phases.", "r²SCAN can give a metal moments that are too large, or that the real one lacks, and can choose the wrong order.", "r²SCAN's large moments on Mn made several metals' volumes over 5% too large in our tests."], "structure": {"cell": {"a": 2.862, "c": 14.148}, "sites": [["Mn", "2g", 0, 0, 0.0998], ["Mn", "2g", 0, 0, 0.2993], ["Co", "1c", 0.5, 0.5, 0], ["Co", "2h", 0.5, 0.5, 0.1993], ["Co", "2h", 0.5, 0.5, 0.4002], ["Ga", "1b", 0, 0, 0.5]], "relaxed_in": "r²SCAN", "starting_structure": "a calculated one from the Alexandria database"}, "values": {"log_moment_slope_with_log_volume": 0.43, "hydrostatic_bulk_modulus_GPa": 190}, "ground_state": {"method": "r²SCAN", "program": "dft", "energy_above_hull_meV_per_atom": 60, "magnetic_order": "antiferromagnetic"}, "notes_on_the_results": {"notes": ["With 2% less and more volume (steps of 0.02 in ln V), and the shape and atoms relaxed, in the same magnetic order, the pressure changes by +4.01 and −3.61 GPa, which is a bulk modulus of 190 GPa. Each 1% of volume changes a by 0.33% and c by 0.33%.", "The integral of the spin density's size, which is 1.95 μB per atom, changes by −0.85% when squeezed and by +0.88% when stretched, so d ln m/d ln V is 0.43."]}, "run_times": {"this_property": ["r²SCAN relaxation in a fixed cell, 5 runs (20 atoms, 392 k-points, spin-polarised): from 27 s (1 step) to 55 s (3 steps) on 16 vCPUs (AMD EPYC), summing to 3.2 min."]}}